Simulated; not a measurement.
{"formula": "Hf4Au2CN", "space_group": "P-3m1", "property": "Mössbauer parameters", "of": {"nucleus": "197Au"}, "method": {"name": "r²SCAN", "program": "dft", "known_error": "Those of linear gold(I) were 11 to 38% too small, and those of square-planar gold(III) up to 1.9 mm/s off, most of all where the measured one is near zero."}, "notes": ["Spin–orbit coupling is left out, which can move the gradients at and beside Hf and Au. In our tests it moved some heavy elements' by next to nothing, and Bi's in Bi₂Se₃ by over half.", "The line was fitted to shifts from −1.47 to +2.45 mm/s, so one outside that range may be further off."], "values": {"sites": {"Au": {"isomer_shift_mm_per_s": null, "quadrupole_splitting_mm_per_s": -5.27, "Vzz_1e21_V_per_m2": -49.6, "asymmetry": 0, "Vzz_axis": "along c"}}}, "structure": {"cell": {"a": 3.263, "c": 13.975}, "sites": [["Hf", "2d", "1/3", "2/3", 0.0921], ["Hf", "2d", "1/3", "2/3", 0.4108], ["Au", "2d", "1/3", "2/3", 0.7477], ["C", "1a", 0, 0, 0], ["N", "1b", 0, 0, 0.5]], "relaxed_in": "r²SCAN", "starting_structure": "a calculated one from the Open Quantum Materials Database"}, "ground_state": {"method": "r²SCAN", "program": "dft", "energy_above_hull_meV_per_atom": 98, "magnetic_order": "none"}, "notes_on_the_results": {"notes": ["The parameters are for atoms at rest. Velocities are for the γ ray of 77.3 keV. The splitting has the sign of eQVzz, for the ground level's tabulated quadrupole moment Q of +547 mb (Stone, IAEA, INDC(NDS)-0833, 2021).", "At Au the isomer shift comes out as +5.53 mm/s.", "By Löwdin's projections in the DFT code, Au's d orbitals hold 9.54 electrons, and dxy + dx²−y² − (dxz + dyz)/2 − dz² is +0.09, with z along the axis of Vzz. These counts move charge from anions to cations, so they compare only between sites with like neighbours, and to about 0.03 electron. A positive imbalance makes Vzz more positive, but uneven p orbitals, which aren't counted, often outweigh it.", "The isomer shift is against a source in Pt, from the density at the nucleus by a straight line that is fitted to the measured shifts of 12 sites. It misses those by nearly a fifth of their range, so the shift isn't given as a value."]}, "run_times": {"this_property": ["r²SCAN single point with electric field gradients (8 atoms, 3,528 k-points): 2.4 min on 4 vCPUs (Intel Xeon).", "r²SCAN single point with electric field gradients on a coarser k-mesh as a check (8 atoms, 1,805 k-points): 94 s on 4 vCPUs (Intel Xeon).", "r²SCAN single point (8 atoms, 900 k-points): 50 s on 4 vCPUs (Intel Xeon).", "Together these used 19 vCPU-minutes."]}}